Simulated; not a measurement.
{"formula": "Ba2Pd3ZnGe4", "space_group": "P-4m2", "property": "electric field gradients and quadrupole couplings", "method": {"name": "r²SCAN", "program": "our DFT code", "known_error": "In our tests on 74 crystals, 83 quadrupole couplings of various elements lay typically 10% from the measured ones, and within 25% four times in five, though small ones can be far off."}, "notes": ["The gradients are for atoms at rest. Vzz is the tensor's principal value of largest size. A coupling is the size of eQVzz/h, for the isotope's tabulated quadrupole moment Q (Stone, IAEA, INDC(NDS)-0833, 2021). A site's number counts its element's sites in the structure's order."], "caution": "Some of these results are doubtful; see the notes after them.", "values": {"sites": {"Ba": {"Vzz_1e21_V_per_m2": 3.2, "asymmetry": 0.66, "isotope": "137Ba", "quadrupole_coupling_size_MHz": 18.3, "highest_NQR_line_MHz": 9.76}, "Pd1": {"Vzz_1e21_V_per_m2": 4.03, "asymmetry": 0.0, "isotope": "105Pd", "quadrupole_coupling_size_MHz": 64.3, "highest_NQR_line_MHz": 19.3}, "Pd2": {"Vzz_1e21_V_per_m2": -1.59, "asymmetry": 0.18, "isotope": "105Pd", "quadrupole_coupling_size_MHz": 25.3, "highest_NQR_line_MHz": 7.55}, "Zn": {"Vzz_1e21_V_per_m2": -0.23, "asymmetry": 0.0, "Vzz_axis": "along c", "isotope": "67Zn", "quadrupole_coupling_size_MHz": 0.685, "highest_NQR_line_MHz": 0.206}, "Ge1": {"Vzz_1e21_V_per_m2": -9.91, "asymmetry": 0.0, "isotope": "73Ge", "quadrupole_coupling_size_MHz": 47.0, "highest_NQR_line_MHz": 7.83}, "Ge2": {"Vzz_1e21_V_per_m2": -9.0, "asymmetry": 0.0, "isotope": "73Ge", "quadrupole_coupling_size_MHz": 42.7, "highest_NQR_line_MHz": 7.11}, "Ge3": {"Vzz_1e21_V_per_m2": -3.03, "asymmetry": 0.44, "isotope": "73Ge", "quadrupole_coupling_size_MHz": 14.4, "highest_NQR_line_MHz": 2.36}}}, "structure": {"cell": {"a": 4.499, "c": 10.459}, "sites": [["Ba", "2g", 0, 0.5, 0.2507], ["Pd", "1a", 0, 0, 0], ["Pd", "2g", 0, 0.5, 0.6198], ["Zn", "1b", 0.5, 0.5, 0], ["Ge", "1c", 0.5, 0.5, 0.5], ["Ge", "1d", 0, 0, 0.5], ["Ge", "2g", 0, 0.5, 0.8739]], "relaxed_in": "r²SCAN", "starting_structure": "a calculated one from the Alexandria database"}, "ground_state": {"method": "r²SCAN", "program": "our DFT code", "energy_above_hull_meV_per_atom": 61, "magnetic_order": "none"}, "notes_on_the_results": {"notes": ["At Zn, a coarser mesh of k-points changes the gradient by 8%.", "The gradient at Pd1 and Pd2 is what is left of large parts that cancel. In our repeats of gradients over 0.3 × 10²¹ V/m² that passed our other checks, our DFT code's and VASP's sizes differed by over a quarter at 3 of 36 sites of Pd and 12 of 55 of Pt.", "At Ba, Pd1, Pd2, Ge1, Ge2 and Ge3, a coarser mesh of k-points may change the gradient by up to a quarter, or by 0.04 × 10²¹ V/m² where it is small."]}, "run_times": {"this_property": ["Our DFT code, r²SCAN single point with electric field gradients (10 atoms, 1,960 k-points): 20 s on 16 vCPUs (AMD EPYC).", "Our DFT code, r²SCAN single point with electric field gradients (10 atoms, 864 k-points): 45 s on 4 vCPUs (AMD EPYC).", "Together these used 8.3 vCPU-minutes."]}}